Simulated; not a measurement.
{"formula": "NbVCTe2", "space_group": "P3m1", "property": "plasma frequency and Fermi velocity", "method": {"name": "r²SCAN+rVV10", "program": "The DFT code and BoltzTraP2 26.3.1", "known_error": "In our tests on 28 metals, its plasma frequencies missed the measured ones by 13% in the median and were mostly too high, most of all in the magnets Fe and FeSn, at 1.7 and 2.6 times the measured."}, "notes": ["BoltzTraP2 interpolated the bands from 1938 irreducible k-points. The sums over the Fermi surface are at 300 K, without spin–orbit coupling. The plasma frequency is Drude's, unscreened. All electrons are taken to have one mean free path λ, which isn't calculated. Correlations that make electrons heavier are left out."], "values": {"plasma_frequency_eV": 1.98, "rms_fermi_velocity_1e5_m_per_s": 3.48, "resistivity_times_mean_free_path_1e-16_ohm_m2": 46.0, "lowest_plasma_frequency_eV": 0.8, "highest_plasma_frequency_eV": 2.35, "resistivity_times_mean_free_path_along_best_axis_1e-16_ohm_m2": 33.0, "resistivity_times_mean_free_path_along_worst_axis_1e-16_ohm_m2": 219}, "structure": {"cell": {"a": 3.336, "c": 9.673}, "sites": [["Nb", "1a", 0, 0, 0], ["V", "1b", "1/3", "2/3", 0.2179], ["C", "1c", "2/3", "1/3", 0.1181], ["Te", "1a", 0, 0, 0.4153], ["Te", "1b", "1/3", "2/3", 0.7871]], "relaxed_in": "r²SCAN+rVV10", "starting_structure": "a calculated one from the Open Quantum Materials Database"}, "ground_state": {"method": "r²SCAN+rVV10", "program": "dft", "energy_above_hull_meV_per_atom": 88, "magnetic_order": "none"}, "notes_on_the_results": {"notes": ["The plasma frequency is 2.35 eV in the ab plane and 0.80 along c, with a root mean square of 1.98. On their own k-mesh, these sums have 0.23 states per eV and atom at the Fermi level.", "The resistivity times λ is 33.0 × 10⁻¹⁶ Ω m² in the ab plane and 219 along c, with a harmonic mean of 46.0."]}, "run_times": {"this_property": ["r²SCAN+rVV10 single point with band energies (5 atoms, 576 k-points, bands at 99 k-points): 16 s on 4 vCPUs (AMD EPYC).", "r²SCAN+rVV10 single point with band energies, 6 runs (5 atoms, 576 k-points): from 8 s (bands at 275 k-points) to 22 s (bands at 1,938 k-points) on 16 vCPUs (AMD EPYC), summing to 71 s.", "BoltzTraP2, band interpolation and Boltzmann transport, 4 runs (5 atoms): from 5 s (5 bands, 99 irreducible k-points) to 31 s (5 bands, 1,938 irreducible k-points) on 4 vCPUs (AMD EPYC), summing to 46 s.", "Together these used 23 vCPU-minutes."]}}